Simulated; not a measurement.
{"material": "amorphous La₅₆Al₄₄ oxynitride with 30% N", "family": "amorphous high-κ oxides", "design": {"base": "La", "second": "Al", "second_percent": 44, "third": null, "third_percent": 0, "fourth": null, "fourth_percent": 0, "nitrogen": 30}, "nominal_atomic_percent": {"Al": 19.09, "La": 24.3, "N": 16.98, "O": 39.62}, "method": "One cell of this glass, which learned potentials quenched from the melt and DFT then relaxed. One cell's values scatter about the glass's. Springs kept the hot anions from pairing. So fast a quench leaves more disorder than a real glass has, and the composition may really crystallise or unmix. VASP then calculated the cells in r²SCAN+rVV10 at one k-point, without spin. A cell counts as relaxed if no force is over 0.15 eV/Å. A learned potential proposes how the ions follow a strain or a field, and directions in which it slides are pinned. That can leave one cell's modulus a fifth too high. The moduli are Voigt's averages, an upper bound. Neighbours are counted within 1.32 times the cation's usual distance to its three nearest anions, and their means are over the cations. The mean bond length averages each kind of bond's median. The formation energy is from the elements' crystals and molecules, whose runs had their own cutoff and k-meshes, with no correction. The electrons' responses are plain r²SCAN's. The spectrum is of independent electrons on a finer mesh, with the empty bands raised by HSE06's shift. Tauc's line is fitted where α is 30,000 to 200,000 per cm, and no gap is given where it ends well below the cells' lowest transitions. The index is at 633 nm, from ε∞ in a finite field, with that spectrum's dispersion.", "check_against_measurements": {"summary": "Against measurements on dense films and bulk glasses of oxides and oxynitrides, this method's mean error, and its root-mean-square error in a change, were: density 1% low and 5% (45 cases); Young's modulus 18% low and 21% (29 cases); index 1% high and 3% (34 cases); dielectric constant κ 3% low and 37% (76 cases); Tauc gap 13% low and 23% (31 cases, and 1 with no value). Over amorphous materials of all sorts, they were 1% high and 2% for 50 bond lengths, and 1% high and 13% for 53 coordination numbers. No formation energy or thermal conductivity was compared.", "properties": {"density": {"bar": "met", "least_change_taken_as_resolved": "12%"}, "Young's modulus": {"bar": "missed, with an error in a change of 21% (23% among films), against a bar of 11% and 64% for predicting no change", "least_change_taken_as_resolved": "26%"}, "refractive index": {"bar": "missed, with an error in a change of 4.1% among films, against a bar of 3.5% and 19% for predicting no change", "least_change_taken_as_resolved": "7%"}, "dielectric constant κ": {"bar": "missed, with an error in a change of 37% (45% among films), against a bar of 15% and 90% for predicting no change", "least_change_taken_as_resolved": "57%"}, "Tauc gap": {"bar": "missed, with an error in a change of 23%, against a bar of 9% and 39% for predicting no change", "least_change_taken_as_resolved": "26%"}, "mean bond length": {"bar": "missed, with an error in a change of 2.7% among films, against a bar of 2% and 22% for predicting no change", "least_change_taken_as_resolved": "4%"}, "mean coordination number": {"bar": "missed, with an error in a change of 13% (15% among films), against a bar of 10% and 69% for predicting no change", "least_change_taken_as_resolved": "17%"}}}, "known_limit": "In the comparison with measurements, five of nine films with much La or Zr had a calculated κ of 1.6 to 1.8 times the measured one, though two of LaLuO₃ had a third too little. So a rise in κ that comes from adding either may not be real.", "atoms_in_the_cell": {"Al": 19, "La": 24, "N": 17, "O": 39}, "density_g_per_cm3": 5.292, "youngs_modulus_gpa": 98.618, "mean_coordination": 5.349, "mean_bond_length_angstrom": 2.281, "formation_energy_ev_per_atom": -2.821, "static_dielectric_constant": 20.965, "refractive_index": 2.135, "tauc_gap_ev": 3.62, "bulk_modulus_gpa": 89.83, "shear_modulus_gpa": 37.44, "electronic_dielectric_constant": 4.356, "hse06_gap_between_levels_at_gamma_ev": 3.253, "failures": [], "structure_from_the_learned_potential": {"cubic_cell_side_angstrom": 11.4, "positions_angstrom": {"Al": [[1.595, 2.591, 7.246], [4.701, 9.212, 2.314], [5.382, 11.167, 7.942], [9.417, 5.512, 10.155], [4.016, 2.882, 8.876], [4.128, 4.771, 10.67], [8.928, 11.126, 6.026], [3.335, 1.742, 2.901], [9.989, 1.292, 7.981], [0.681, 5.915, 10.706], [8.933, 10.553, 9.698], [7.412, 9.297, 6.922], [7.197, 11.046, 1.023], [7.357, 3.976, 4.654], [0.552, 3.034, 9.832], [8.228, 1.397, 3.47], [3.365, 1.035, 6.209], [8.196, 7.614, 9.381], [10.735, 8.593, 10.885]], "La": [[5.783, 11.264, 4.609], [4.491, 6.209, 2.533], [9.906, 9.682, 3.187], [1.655, 3.91, 1.5], [10.021, 4.661, 7.084], [4.567, 0.566, 10.991], [10.616, 8.569, 7.176], [7.526, 7.155, 4.587], [4.31, 3.887, 5.206], [1.807, 10.257, 4.672], [1.344, 7.743, 1.716], [3.932, 8.387, 6.338], [7.315, 7.739, 0.826], [7.119, 2.235, 7.335], [11.27, 2.195, 4.506], [4.218, 8.372, 10.412], [2.322, 5.54, 8.064], [1.026, 5.837, 4.788], [1.296, 10.914, 8.515], [9.59, 5.052, 2.289], [5.973, 3.44, 1.277], [1.164, 0.239, 1.029], [9.212, 2.167, 11.375], [6.082, 6.039, 8.036]], "N": [[9.353, 7.353, 10.797], [0.278, 2.239, 0.048], [3.543, 2.636, 6.998], [4.21, 2.915, 10.967], [4.142, 10.873, 6.625], [6.881, 2.168, 4.462], [8.811, 9.241, 5.593], [4.454, 4.679, 8.827], [8.864, 0.929, 9.363], [9.279, 2.429, 6.769], [5.282, 5.591, 0.475], [3.555, 8.206, 1.374], [8.497, 5.984, 8.548], [11.107, 4.746, 9.629], [7.052, 11.155, 6.792], [0.862, 3.837, 6.15], [6.221, 8.005, 6.486]], "O": [[6.015, 8.06, 2.949], [3.827, 1.29, 4.515], [10.639, 9.863, 9.627], [7.74, 11.218, 2.689], [5.184, 10.181, 9.36], [1.413, 9.329, 6.828], [5.226, 1.412, 8.725], [1.572, 0.934, 6.29], [8.657, 4.47, 0.025], [6.494, 4.972, 3.423], [6.473, 4.371, 6.196], [0.101, 5.719, 0.968], [3.699, 7.431, 8.381], [0.568, 8.378, 3.952], [3.291, 5.99, 5.769], [2.111, 3.196, 8.973], [4.077, 9.733, 3.899], [0.82, 7.668, 10.489], [2.262, 5.849, 2.806], [10.337, 11.131, 7.123], [5.767, 10.0, 1.086], [1.612, 2.003, 2.841], [6.832, 1.277, 0.512], [9.367, 0.524, 4.528], [6.535, 7.628, 10.001], [2.41, 5.44, 10.791], [4.007, 3.38, 2.727], [8.301, 10.175, 11.355], [2.402, 10.921, 10.471], [9.078, 2.542, 2.444], [0.225, 1.832, 8.459], [0.007, 4.218, 3.318], [8.336, 9.187, 8.519], [11.12, 9.437, 1.02], [8.855, 4.978, 4.753], [8.887, 7.44, 2.649], [0.101, 6.571, 6.815], [0.29, 11.157, 3.31], [3.528, 0.458, 1.762]]}}, "structure_relaxed_by_dft": {"cubic_cell_side_angstrom": 11.39, "positions_angstrom": {"Al": [[1.599, 2.593, 7.233], [4.69, 9.166, 2.326], [5.448, 11.181, 7.925], [9.371, 5.467, 10.14], [4.028, 2.899, 8.858], [4.113, 4.768, 10.643], [8.908, 11.124, 6.024], [3.403, 1.751, 2.899], [9.923, 1.302, 8.004], [0.649, 5.853, 10.745], [8.936, 10.489, 9.726], [7.415, 9.303, 6.923], [7.193, 10.989, 1.041], [7.315, 4.022, 4.528], [0.571, 3.007, 9.821], [8.199, 1.392, 3.477], [3.406, 1.045, 6.208], [8.175, 7.578, 9.371], [10.738, 8.535, 10.888]], "La": [[5.791, 11.186, 4.606], [4.526, 6.147, 2.493], [9.897, 9.659, 3.186], [1.651, 3.89, 1.548], [10.014, 4.638, 7.107], [4.619, 0.585, 10.949], [10.603, 8.587, 7.197], [7.527, 7.15, 4.61], [4.118, 3.958, 5.201], [1.793, 10.294, 4.69], [1.349, 7.702, 1.742], [3.904, 8.424, 6.362], [7.291, 7.671, 0.828], [7.005, 2.338, 7.147], [11.253, 2.195, 4.486], [4.165, 8.471, 10.415], [2.25, 5.596, 8.095], [0.956, 5.875, 4.786], [1.261, 10.97, 8.562], [9.509, 5.035, 2.297], [6.08, 3.459, 1.166], [1.228, 0.185, 1.04], [9.26, 2.123, 11.377], [6.01, 6.096, 8.014]], "N": [[9.344, 7.3, 10.777], [0.347, 2.166, 0.046], [3.574, 2.658, 6.971], [4.271, 2.913, 10.884], [4.193, 10.881, 6.618], [6.868, 2.2, 4.471], [8.801, 9.242, 5.587], [4.411, 4.716, 8.792], [8.917, 0.881, 9.45], [9.191, 2.447, 6.81], [5.266, 5.602, 0.442], [3.546, 8.16, 1.37], [8.447, 5.936, 8.524], [11.077, 4.7, 9.642], [7.077, 11.166, 6.791], [0.898, 3.856, 6.131], [6.188, 8.055, 6.464]], "O": [[5.994, 8.035, 2.982], [3.853, 1.266, 4.51], [10.641, 9.79, 9.619], [7.734, 11.191, 2.705], [5.272, 10.212, 9.35], [1.402, 9.398, 6.895], [5.245, 1.443, 8.662], [1.606, 0.949, 6.298], [8.595, 4.427, 0.019], [6.774, 4.982, 3.104], [6.323, 4.582, 5.95], [0.085, 5.69, 1.015], [3.652, 7.467, 8.408], [0.557, 8.374, 3.99], [3.191, 6.067, 5.83], [2.128, 3.126, 8.951], [4.03, 9.729, 3.877], [0.827, 7.593, 10.518], [2.3, 5.813, 2.872], [10.303, 11.158, 7.127], [5.756, 9.957, 1.105], [1.671, 2.004, 2.905], [6.836, 1.228, 0.516], [9.348, 0.551, 4.541], [6.517, 7.613, 9.988], [2.365, 5.333, 10.819], [4.075, 3.385, 2.697], [8.312, 10.105, 11.388], [2.471, 10.772, 10.461], [9.043, 2.529, 2.444], [0.169, 1.89, 8.412], [11.366, 4.204, 3.329], [8.332, 9.155, 8.518], [11.142, 9.403, 1.019], [8.844, 4.973, 4.793], [8.887, 7.438, 2.672], [0.091, 6.578, 6.876], [0.294, 11.157, 3.305], [3.557, 0.487, 1.725]]}}, "run_times": ["melt and quench on the learned potential PET-MAD-S 1.6 (with VASP's single points, to correct its pressure), 6 runs (97 to 99 atoms): 6,876 to 7,083 s each on 4 vCPUs (AMD EPYC).", "r²SCAN+rVV10 relaxation in VASP, 6 runs (97 to 99 atoms): 483 to 1,928 s each on 16 vCPUs (AMD EPYC).", "r²SCAN response to a field in VASP, 4 runs (97 to 99 atoms): 2,030 to 3,954 s each on 16 vCPUs (AMD EPYC).", "r²SCAN+rVV10 force constants in VASP, 4 runs (97 to 99 atoms): 704 to 1,454 s each on 16 vCPUs (AMD EPYC).", "r²SCAN+rVV10 elastic constants in VASP, 6 runs (97 to 99 atoms): 1,141 to 2,005 s each on 16 vCPUs (AMD EPYC, Intel Xeon).", "HSE06 levels in VASP, 4 runs (97 to 99 atoms): 301 to 482 s each on 16 vCPUs (AMD EPYC).", "r²SCAN optical spectrum in VASP, 4 runs (97 to 99 atoms): 870 to 1,671 s each on 16 vCPUs (AMD EPYC, Intel Xeon)."]}